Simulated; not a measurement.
{"material": "Ta5Ni4P4", "space_group": "I4/m (87)", "method": "Plane-wave PAW DFT in our DFT code, on a perfect, fully ordered crystal, which may really be disordered, or stable only at another pressure or temperature. The main method, r²SCAN, relaxed it at 0 K within its space group, and searched its primitive cell for a lower electronic or magnetic state. Its Fermi surface is in r²SCAN, PBEsol, LAK (the meta-GGA of Lebeda, Aschebrock and Kümmel), HSE06 and r²SCAN with spin–orbit coupling, all from that structure and any moments, with no further search. Spin–orbit coupling is left out unless it's named. The interpolated bands were cut into sheets at a row of energies, for a thermal mean at 295 K, and Chambers's formula was summed over the electrons' semiclassical orbits on them, without magnetic breakdown. Except in any section on phonons, the scattering isn't calculated. Every state is assumed to have either the same mean free path λ or the same relaxation time, whose size then cancels from the weak-field Hall coefficient. In r²SCAN with spin–orbit coupling the sheets are the program's coarser ones, since the run with the usual ones failed. The Hall tensors for assumed scattering in r²SCAN with spin–orbit coupling, at 295 K, and any bands' parts of them, come instead from further runs, in which our own code summed the weak-field limit of Chambers's formula over the sheets' triangles, with no orbits. Those sheets were cut at the usual accuracy, though in r²SCAN with spin–orbit coupling without the program's optional refinement.", "definitions": "The Hall tensor R is that of E = (R B) × J, and is negative for electrons. Its mean is a third of its trace. The Hall density is 1/|eR|, from that mean, and counts the carriers only for a single round pocket. ρλ is the resistivity times an equal path, and its mean is that of the mean conductivity. The Hall mobility is the size of the mean R over the mean resistivity, so in an anisotropic metal it mixes directions. It's left out where the anisotropy is extreme, or puts it above the mobility for every choice of axes. The ballistic conductance is per area of the named plane. x lies along a, y in the plane of a and b, and z at right angles to both.", "tests": "Our tests, as shares of a Hall tensor's largest component (or of 0.5e-10 m³/C, if that is more), for assumed scattering: in the main method, finer meshes and sheets moved about 4,000 metals' tensors at 0 K by a median 0.3%, about one in 100 by over 10%, and the worst by 56%. Our own sum over the triangles stands in for the orbits where the usual sheets failed, where ρλ differs over tenfold between directions, or where the tensors at 0 and 295 K lie very far apart. In PBEsol, VASP with BoltzTraP2 repeated 131 cells of up to 8 atoms within a median 2.5% for equal paths and 5% for equal times, though a tenth were over about 20% off, and the worst 73%. The finer settings moved the mean transverse magnetoresistance at 100 T nm by a median 0.3% of itself and up to 20%, where it's over 0.001%. HSE06's k-mesh is twice as coarse as the others', and neither it nor the phonons' meshes were tested.", "lab_check": "Our Hall coefficients missed their lab check, which was fixed beforehand for equal paths. In 15 nonmagnetic compounds at room temperature, two of them silicides and none an aluminide, the main method's differed from the measured ones by a median 59%, with one sign wrong, and 5 of 14 elements' signs were wrong too. For equal times the compounds' differed by 57%, with no sign wrong. With the phonons' own scattering they differed by 39%, with no sign wrong, in the 14 that gave a value. Most of the measurements are of films or were read off figures, and three doubtful ones were left out. Other studies of three of our worst misses, which we looked for only afterwards, differ from those used by up to tenfold and lie nearer to ours, so these figures may overstate our errors up to twofold.", "doubts": ["Some of these results are doubtful; see the notes after them."], "with_the_phonons'_scattering": "Its phonons weren't calculated, so its stability is unchecked too.", "Hall_coefficient_at_295_K_for_assumed_scattering_1e-10_m3_C": {"r²SCAN": {"equal_mean_free_paths": {"field along a": 2.62, "field along c": 2.39, "mean": 2.54}, "equal_relaxation_times": {"field along a": 1.65, "field along c": 0.528, "mean": 1.27}}, "PBEsol": {"equal_mean_free_paths": {"field along a": 2.51, "field along c": 1.2, "mean": 2.07}, "equal_relaxation_times": {"field along a": 1.12, "field along c": -0.176, "mean": 0.687}}, "LAK": {"equal_mean_free_paths": {"field along a": 2.86, "field along c": 1.81, "mean": 2.51}, "equal_relaxation_times": {"field along a": 2.18, "field along c": 0.57, "mean": 1.65}}, "HSE06": {"equal_mean_free_paths": {"field along a": 3.79, "field along c": 1.74, "mean": 3.1}, "equal_relaxation_times": {"field along a": 3.03, "field along c": -1.73, "mean": 1.44}}, "r²SCAN with spin–orbit coupling": {"equal_mean_free_paths": {"field along a": 3.09, "field along c": 0.339, "mean": 2.17}, "equal_relaxation_times": {"field along a": 1.89, "field along c": -1.28, "mean": 0.833}}}, "its_mean_for_equal_paths": {"sign": "All 5 methods with a value have it positive, though they share that assumption.", "range_across_methods_1e-10_m3_C": 1.03, "as_percent_of_their_mean_size": 42.0}, "from_that_mean": {"r²SCAN": {"sign": "as of holes", "Hall_density_1e22_per_cm3": 2.45, "Hall_density_per_atom": 0.323, "Hall_mobility_for_each_nm_of_path_cm2_V_s": 1.06}, "PBEsol": {"sign": "as of holes", "Hall_density_1e22_per_cm3": 3.01, "Hall_density_per_atom": 0.397, "Hall_mobility_for_each_nm_of_path_cm2_V_s": 0.878}, "LAK": {"sign": "as of holes", "Hall_density_1e22_per_cm3": 2.48, "Hall_density_per_atom": 0.327, "Hall_mobility_for_each_nm_of_path_cm2_V_s": 1.05}, "HSE06": {"sign": "as of holes", "Hall_density_1e22_per_cm3": 2.01, "Hall_density_per_atom": 0.265, "Hall_mobility_for_each_nm_of_path_cm2_V_s": 1.22}, "r²SCAN with spin–orbit coupling": {"sign": "as of holes", "Hall_density_1e22_per_cm3": 2.87, "Hall_density_per_atom": 0.379, "Hall_mobility_for_each_nm_of_path_cm2_V_s": 0.842}}, "by_band_in_r²SCAN_for_equal_paths": {"about": "The bands near the Fermi level, upwards in energy, but for those with next to no part. Two that a screw axis sticks together on a face of the zone count as one.", "bands": [{"percent_of_the_conductivity": 19.5, "part_of_the_mean_Hall_coefficient_1e-10_m3_C": 3.93}, {"percent_of_the_conductivity": 80.2, "part_of_the_mean_Hall_coefficient_1e-10_m3_C": -1.08}, {"percent_of_the_conductivity": 0.3, "part_of_the_mean_Hall_coefficient_1e-10_m3_C": -0.308}]}, "magnetoresistance": {"about": "The rise of the resistivity in a field, in % and to no finer than 0.001, for equal paths. It depends only on the field times the path. A mean is over fields and currents along x, y and z. These values have no lab check.", "transverse_mean": {"r²SCAN": {"100 T nm": 2.1, "1000 T nm": 56.0}, "PBEsol": {"100 T nm": 2.2, "1000 T nm": 57.0}, "LAK": {"100 T nm": 2.1, "1000 T nm": 54.0}, "HSE06": {"100 T nm": 2.2, "1000 T nm": 53.0}, "r²SCAN with spin–orbit coupling": {"100 T nm": 1.8, "1000 T nm": 56.0}}, "longitudinal_mean": {"r²SCAN": {"100 T nm": 0.94, "1000 T nm": 18.0}, "PBEsol": {"100 T nm": 1.0, "1000 T nm": 19.0}, "LAK": {"100 T nm": 0.95, "1000 T nm": 18.0}, "HSE06": {"100 T nm": 0.9, "1000 T nm": 20.0}, "r²SCAN with spin–orbit coupling": {"100 T nm": 0.83, "1000 T nm": 20.0}}, "in_r²SCAN_at_100_T_nm": {"field along x": {"current along x": 1.0, "current along y": 2.1, "current along z": 1.7}, "field along y": {"current along x": 2.1, "current along y": 1.0, "current along z": 1.7}, "field along z": {"current along x": 2.6, "current along y": 2.6, "current along z": 0.74}}}, "Fermi_surface": {"r²SCAN": {"rho_lambda_1e-16_ohm_m2": {"along a": 25.5, "along c": 21.3, "mean": 24.0}, "mean_speed_1e5_m_s": 3.2, "ballistic_conductance_1e15_S_m2": {"(001)": 0.341, "(100)": 0.301, "(110)": 0.301, "(101)": 0.335, "(111)": 0.331}}, "PBEsol": {"rho_lambda_1e-16_ohm_m2": {"along a": 25.1, "along c": 21.1, "mean": 23.6}, "mean_speed_1e5_m_s": 3.03, "ballistic_conductance_1e15_S_m2": {"(001)": 0.345, "(100)": 0.305, "(110)": 0.306, "(101)": 0.34, "(111)": 0.335}}, "LAK": {"rho_lambda_1e-16_ohm_m2": {"along a": 25.3, "along c": 21.4, "mean": 23.8}, "mean_speed_1e5_m_s": 3.25, "ballistic_conductance_1e15_S_m2": {"(001)": 0.339, "(100)": 0.303, "(110)": 0.301, "(101)": 0.335, "(111)": 0.33}}, "HSE06": {"rho_lambda_1e-16_ohm_m2": {"along a": 29.3, "along c": 20.2, "mean": 25.5}, "mean_speed_1e5_m_s": 4.12, "ballistic_conductance_1e15_S_m2": {"(001)": 0.346, "(100)": 0.271, "(110)": 0.273, "(101)": 0.337, "(111)": 0.33}}, "r²SCAN with spin–orbit coupling": {"rho_lambda_1e-16_ohm_m2": {"along a": 27.1, "along c": 23.6, "mean": 25.8}, "mean_speed_1e5_m_s": 2.81, "ballistic_conductance_1e15_S_m2": {"(001)": 0.312, "(100)": 0.284, "(110)": 0.281, "(101)": 0.307, "(111)": 0.303}}}, "at_0_K": {"Hall_coefficient_1e-10_m3_C": {"r²SCAN": {"equal_mean_free_paths": {"field along a": 2.15, "field along c": 1.13, "mean": 1.81}, "equal_relaxation_times": {"field along a": 0.705, "field along c": -0.29, "mean": 0.373}}}, "largest_change_of_a_component_with_finer_meshes_and_sheets_in_r²SCAN": {"equal_mean_free_paths": {"1e-10_m3_C": 0.006, "percent_of_the_largest_component": 0.3}, "equal_relaxation_times": {"1e-10_m3_C": 0.01, "percent_of_the_largest_component": 1.4}}}, "copper_calculated_likewise": {"Hall_coefficient_at_295_K_1e-10_m3_C": {"with_the_phonons'_scattering": {"r²SCAN": -0.399, "PBEsol": -0.389, "RPBE": -0.477}, "equal_mean_free_paths": {"r²SCAN": -0.357, "PBEsol": -0.358, "LAK": -0.35, "HSE06": -0.375}, "equal_relaxation_times": {"r²SCAN": -0.452, "PBEsol": -0.453, "LAK": -0.444, "HSE06": -0.472}}, "transverse_magnetoresistance_at_100_T_nm_percent": {"r²SCAN": 0.027, "PBEsol": 0.027, "LAK": 0.027, "HSE06": 0.028}}, "structure_in_r²SCAN": {"conventional_cell": {"lengths_A": [9.8904, 9.8904, 3.5024], "angles_deg": [90.0, 90.0, 90.0]}, "primitive_vectors_A": [[-4.9452, 4.9452, 1.7512], [4.9452, -4.9452, 1.7512], [4.9452, 4.9452, -1.7512]], "fractional_sites": [["Ta", 0.0, 0.0, 0.0], ["Ta", 0.3686, 0.3052, 0.6739], ["Ta", 0.6314, 0.6948, 0.3261], ["Ta", 0.3052, 0.6314, 0.9366], ["Ta", 0.6948, 0.3686, 0.0634], ["Ni", 0.5867, 0.1106, 0.6973], ["Ni", 0.4133, 0.8894, 0.3027], ["Ni", 0.1106, 0.4133, 0.5239], ["Ni", 0.8894, 0.5867, 0.4761], ["P", 0.2596, 0.0549, 0.3145], ["P", 0.7404, 0.9451, 0.6855], ["P", 0.0549, 0.7404, 0.7953], ["P", 0.9451, 0.2596, 0.2047]]}, "notes_on_the_results": {"doubts": ["In HSE06 the program warned of a possible lower state, with a gap or unpaired spins, though true metals can get that warning too. None was searched for."]}, "run_times": ["relaxation of the crystal in our DFT code, with no result as it ran out of memory: 2,772 s on 32 vCPUs (Intel Xeon).", "r²SCAN relaxation of the crystal, with a search for lower electronic states, in our DFT code (13 atoms): 160 s on one H100.", "r²SCAN Fermi sheets at 295 K, with their orbits in a magnetic field, in our DFT code (13 atoms): 406 s on 16 vCPUs (AMD EPYC).", "r²SCAN Fermi sheets at 0 K, with their orbits in a magnetic field, in our DFT code, 2 runs (13 atoms): 203 to 563 s each on 16 vCPUs (Intel Xeon).", "PBEsol Fermi sheets at 295 K, with their orbits in a magnetic field, in our DFT code (13 atoms): 271 s on 16 vCPUs (AMD EPYC).", "LAK Fermi sheets at 295 K, with their orbits in a magnetic field, in our DFT code (13 atoms): 437 s on 16 vCPUs (Intel Xeon).", "HSE06 Fermi sheets at 295 K, with their orbits in a magnetic field, in our DFT code (13 atoms): 949 s on 16 vCPUs (Intel Xeon).", "r²SCAN with spin–orbit coupling Fermi sheets at 295 K, with their orbits in a magnetic field, in our DFT code, in which at least one calculation stopped for want of memory, 2 runs: 506 to 601 s each on 16 vCPUs (AMD EPYC 9755, Intel Xeon).", "r²SCAN with spin–orbit coupling Fermi sheets at 295 K, with their orbits in a magnetic field, in our DFT code (13 atoms): 219 s on 32 vCPUs (AMD EPYC).", "r²SCAN with spin–orbit coupling Fermi sheets at 295 K, for the sum over their triangles, in our DFT code, in which at least one calculation stopped for want of memory: 1,939 s on 16 vCPUs (Intel Xeon).", "r²SCAN with spin–orbit coupling Fermi sheets at 295 K, for the sum over their triangles, in our DFT code (13 atoms): 524 s on 32 vCPUs (Intel Xeon)."]}